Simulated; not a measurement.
{"formula": "SrAlO(BO3)", "space_group": "Pccn", "property": "lattice thermal conductivity", "of": {"temperature_K": 600}, "method": {"name": "the phonons' Boltzmann equation with three-phonon, four-phonon and isotope scattering, and wave-like tunnelling between branches, on forces from r²SCAN", "program": "The DFT code, phono3py 4.13 and FourPhonon 1.3, with our own scripts for the force constants", "known_error": "In our test of r²SCAN near 300 K on 7 crystals with such strongly damped phonons, it was typically a factor of 1.4 from the measured value, and mostly too low."}, "notes": ["The crystal is taken as perfectly ordered, and any mixing of its elements on one kind of site, as in a solid solution, would usually lower the conductivity, and greatly if their masses differ widely.", "The conductivity is a mean over directions, for the perfect lattice as it is at 0 K, whether or not that survives to this temperature.", "The force constants were fitted to the forces in 36 randomly displaced supercells, with Born charges found by perturbation theory with r²SCAN.", "The strongest bonds set the cubic forces' share, which says little of a loosely held atom.", "The carriers' medians are weighted by the heat that each mode carries, and that of the free path needn't be the product of the other two. These medians follow whichever modes still carry the heat, so more scattering can raise them.", "Branches are counted from the lowest at each wavevector.", "The phonons' mesh has 63 wavevectors, and a listed mode's share of the heat is that of all its equivalent wavevectors together. The modes nearest Γ also stand for the longer waves that the mesh misses, so their shares, and those of the lowest frequencies, depend on the mesh. The four-phonon rates are sampled at random, so the lifetime and share of a mode that is scattered mostly that way can be far off.", "Tunnelling between branches is in the conductivity, and is left out of the shares of the heat and of the medians.", "An element's sites are numbered in the order in which the structure lists them.", "Wavevectors q are in the reciprocal axes of the conventional cell.", "The remaining notes are on the crystal's structure and ground state.", "The gap in r²SCAN is typically 20 to 30% too narrow, by our tests."], "caution": "Some of these results are doubtful; see the notes after them.", "structure": {"cell": {"a": 8.894, "b": 14.256, "c": 5.799}, "sites": [["Sr", "8e", 0.081, 0.1508, 0.2102], ["Al", "8e", 0.2091, 0.5712, 0.6282], ["B", "8e", 0.0977, 0.0873, 0.7136], ["O", "8e", 0.0262, 0.5384, 0.7188], ["O", "8e", 0.1164, 0.1801, 0.7629], ["O", "8e", 0.1965, 0.6244, 0.3571], ["O", "8e", 0.2093, 0.0429, 0.5856]], "relaxed_in": "r²SCAN", "starting_structure": "a calculated one from the Materials Project"}, "values": {"conductivity_W_per_m_K": 1.3, "conductivity_by_axis_W_per_m_K": {"a": 1.2, "b": 0.9, "c": 1.8}, "isotopically_pure_conductivity_W_per_m_K": 1.3, "conductivity_in_100_nm_grains_W_per_m_K": 1.3, "conductivity_by_axis_within_one_100_nm_grain_W_per_m_K": {"a": 1.2, "b": 0.86, "c": 1.7}, "frequency_below_which_heat_is_carried_in_100_nm_grains_cm-1": {"50%": 99, "90%": 805}, "percent_of_heat_by_the_lowest_three_branches_in_100_nm_grains": 34, "lattice_thermal_diffusivity_mm2_per_s": 0.48, "isochoric_heat_capacity_MJ_per_m3_K": 2.7, "heat_carriers": {"median_free_path_nm": 1.7, "median_speed_km_per_s": 2.2, "median_lifetime_ps": 0.76, "percent_of_heat_capacity_that_carries_half_the_heat": 2.9}, "frequency_below_which_heat_is_carried_cm-1": {"50%": 86, "90%": 772}, "percent_of_heat_by_frequency_cm-1": {"0 to 100": 52, "100 to 200": 7, "200 to 300": 6, "300 to 400": 9, "400 to 500": 2, "500 to 600": 2, "600 to 700": 10, "700 to 800": 1, "800 to 900": 9, "over 900": 1}, "percent_of_heat_by_branch": {"1": 16, "2": 14, "3": 6, "4": 3, "5": 6, "6": 2, "7 to 168": 53}, "modes_that_carry_the_most_heat": [{"branch": 1, "at": "q = (1/3, 0, 1/7)", "equivalent_wavevectors": 4, "frequency_cm-1": 39, "speed_km_per_s": 2.9, "lifetime_ps": 3.1, "percent_of_heat": 2.6}, {"branch": 5, "at": "q = (0, 1/3, 1/7)", "equivalent_wavevectors": 4, "frequency_cm-1": 56, "speed_km_per_s": 4.0, "lifetime_ps": 2.2, "percent_of_heat": 2.5}, {"branch": 2, "at": "q = (0, 1/3, 0)", "equivalent_wavevectors": 2, "frequency_cm-1": 19, "speed_km_per_s": 2.2, "lifetime_ps": 13, "percent_of_heat": 2.5}, {"branch": 5, "at": "q = (0, 1/3, 0)", "equivalent_wavevectors": 2, "frequency_cm-1": 41, "speed_km_per_s": 4.5, "lifetime_ps": 3.2, "percent_of_heat": 2.5}, {"branch": 2, "at": "q = (0, 1/3, 1/7)", "equivalent_wavevectors": 4, "frequency_cm-1": 33, "speed_km_per_s": 2.7, "lifetime_ps": 4.4, "percent_of_heat": 2.3}, {"branch": 2, "at": "q = (0, 0, 1/7)", "equivalent_wavevectors": 2, "frequency_cm-1": 17, "speed_km_per_s": 2.2, "lifetime_ps": 12, "percent_of_heat": 2.3}, {"branch": 1, "at": "q = (0, 1/3, 0)", "equivalent_wavevectors": 2, "frequency_cm-1": 16, "speed_km_per_s": 2.1, "lifetime_ps": 12, "percent_of_heat": 2.1}, {"branch": 2, "at": "q = (1/3, 0, 1/7)", "equivalent_wavevectors": 4, "frequency_cm-1": 46, "speed_km_per_s": 2.8, "lifetime_ps": 2.6, "percent_of_heat": 2.0}], "heat_capacity_weighted_anharmonic_linewidth_percent_of_frequency": 6.2, "that_linewidth_without_four_phonon_scattering_percent": 4.0, "cubic_forces_at_classical_thermal_displacements_percent_of_harmonic": 20, "four_phonon_percent_of_heat_carrying_phonons_scattering": 26, "tunnelling_percent_of_conductivity": 48}, "ground_state": {"method": "r²SCAN", "program": "dft", "energy_above_hull_meV_per_atom": 70, "magnetic_order": "none"}, "notes_on_the_results": {"notes": ["The conductivity would be 22% higher without four-phonon scattering, and unchanged in the relaxation-time approximation.", "Our own correction for the longest sound waves, which phono3py's mesh samples poorly, gives 6% of the conductivity.", "The grains' walls are taken to scatter every phonon. The conductivity in grains includes 0.62 W/(m K) of tunnelling, which was calculated again with the walls' scattering added to the modes' widths. The values by axis within one grain include tunnelling.", "Tunnelling isn't calculated again for the mean values without four-phonon scattering and with one isotope of each element, but is held at 0.62 W/(m K).", "By the fitted force constants, the lowest optical mode at Γ is 38 cm⁻¹, moving the atoms mostly along a, with 48% of its kinetic energy on Sr, 32% on O (11% on O3 and 10% on O1) and 16% on Al; and the lowest mode of the waves that double the cell, at q = (0, 1/2, 0), is 25 cm⁻¹, moving the atoms mostly along c, with 47% of its kinetic energy on Sr, 34% on O and 14% on Al. Under 40 cm⁻¹ the fit can be off by tens of cm⁻¹, and can hide a weak instability. A mode can be low because its atoms are heavy, so these shares needn't show which atom is held most loosely.", "At 600 K its phonons are strongly damped. Heat then also shifts their frequencies, which is left out, and can change the value by a third or more.", "A separate calculation of its harmonic spectrum, by frozen waves, found no imaginary mode at its own wavevectors.", "The remaining notes are on the crystal's structure and ground state.", "The crystal's relaxation moved far from the starting structure.", "Another structure of this formula, one from OQMD in space group Pccn too but with its atoms arranged differently, lies 69 meV per atom below the crystal."]}, "run_times": {"this_property": ["Drawing of randomly displaced supercells: 5 s on 4 vCPUs (AMD EPYC).", "r²SCAN single point, 40 runs: from 14 s (168 atoms, 2 k-points) to 60 s (168 atoms, 2×2×2 k-mesh) on 16 vCPUs (AMD EPYC), summing to 22 min.", "r²SCAN DFPT permittivity and Born charges with their ground state (56 atoms, 12 k-points, further k-points of its own for the field's response): 55 s on 16 vCPUs (AMD EPYC).", "phono3py and FourPhonon, phonon Boltzmann transport with three-phonon scattering and randomly sampled four-phonon processes, after a fit of force constants to given forces (56 atoms, 63 three-phonon q-points): 14 min on 16 vCPUs (AMD EPYC).", "Together these used 9.8 vCPU-hours."]}}